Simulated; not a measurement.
{"formula": "SrSiN2", "space_group": "P2_1/c", "property": "point defect", "of": {"defect": "La on Sr's site"}, "method": {"name": "HSE06 supercell at one k-point, with the atoms held where r²SCAN left them after a search in PBEsol, and corrected for its size", "program": "VASP 6.6.1, with our DFT code for the band gap and the permittivities, and pydefect 0.10.1 for the correction", "known_error": "Twenty donors' levels were 0.13 eV from measured ones on average, but the eight deeper than 0.1 eV were 0.3 off and the worst 1.2."}, "notes": ["Charges from +1 to −1 were calculated, in a supercell of 64 atoms whose images lie 9.6 Å apart. There, at one mean-value k-point, away from Γ, VASP relaxed nine defect structures with PBEsol, and then, with r²SCAN, the best at each charge that the defect held. A relaxation stops, often at its first step in the second functional, once it is predicted to gain under 4 meV more in the first or 8 meV in the second, and that gain is counted. One that runs out of steps may have up to 50 meV left. The size correction (after Kumagai and Oba) uses a static permittivity of 13.7 to 16.0 by axis.", "Where La has a partly filled d or f shell, its levels are less sure, since its structures and spins are r²SCAN's, and a hybrid too can misplace such a shell.", "Only the nearest neighbours are listed, so longer bonds may be left out.", "The remaining notes are on the crystal's structure and ground state.", "The gap in r²SCAN is typically 20 to 30% too narrow, by our tests."], "caution": "Some of these results are doubtful; see the notes after them.", "values": {"host_band_gap_eV": 4.08, "stable_charges": null, "transition_levels": [{"charges": "+1/0", "above_valence_band_eV": null, "below_conduction_band_eV": null}, {"charges": "0/-1", "above_valence_band_eV": null, "below_conduction_band_eV": null}]}, "structure": {"cell": {"a": 5.995, "b": 7.273, "c": 5.509, "beta": 113.49}, "sites": [["Sr", "4e", 0.1617, 0.0707, 0.3241], ["Si", "4e", 0.3926, 0.6413, 0.4343], ["N", "4e", 0.2819, 0.7274, 0.1188], ["N", "4e", 0.2932, 0.0899, 0.9162]], "relaxed_in": "r²SCAN", "starting_structure": "a measured one from the Crystallography Open Database"}, "ground_state": {"method": "r²SCAN", "program": "our DFT code", "energy_above_hull_meV_per_atom": 0, "magnetic_order": "none"}, "notes_on_the_results": {"notes": ["VASP then ran HSE06 on four of the defect's structures and on the perfect cell, with the atoms held. Those are the states that were stable in r²SCAN or might become so, and the hybrid hasn't tested any other charge. The valence-band top is the perfect cell's highest level, moved by r²SCAN's step from its k-point to the true top, and the gap of 4.1 eV is HSE06's by our DFT code.", "The study in r²SCAN has these doubts. At a charge of 0 the electron settles on La, whose empty 4f levels r²SCAN puts too low, so that charge's energy and levels aren't settled. The hybrid ran only on its structures, so a level beside a charge of 0 isn't settled here either.", "As the Fermi level rises through the gap, the defect's charge seems to go from +1 to 0, then −1. (+1/0) isn't settled, and came out 3.31 eV above the valence-band top and 0.76 eV below the conduction-band bottom. (0/−1) isn't settled, and came out 4.03 eV above the valence-band top and 0.05 eV below the conduction-band bottom.", "Counting from the valence-band top, the study from r²SCAN's energies, in the same gap, has (+1/0) at 3.02 eV. That study's energy at a charge of 0 isn't plain r²SCAN's, whose self-interaction tends to spread a carrier. The trapped electron's energy is taken from its orbital, as calculated in the same structure without that carrier. Not all of that study's levels are settled.", "At a charge of +1, it has 7 N at 2.55 to 3.03 Å and 1 Si at 3.08 Å, where Sr had 7 N at 2.58 to 3.04 Å and 1 Si at 3.09 Å. At a charge of 0, with one unpaired electron and 59% of the atoms' spin on one La, it has 7 N at 2.56 to 3.04 Å and 1 Si at 3.13 Å, where Sr had 7 N at 2.58 to 3.04 Å and 1 Si at 3.09 Å. At a charge of −1, it has 7 N at 2.48 to 3.04 Å and 2 Si at 2.98 to 3.11 Å, where Sr had 7 N at 2.58 to 3.04 Å and 1 Si at 3.09 Å.", "With self-interaction taken out, the study in r²SCAN traps an electron 1.06 eV from the conduction-band bottom, at a charge of 0. Methods can differ by half an eV or more on such a carrier, even on one structure.", "No starting structure put a second electron into the first one's distortion, so a state with two may lie lower than any here, which would deepen its level or add one.", "HSE06 often makes so wide a gap too narrow, by a few tenths of an eV or, in the widest, by over 2 eV, so levels may lie further from one edge or both than is given, and one just inside the true gap may be missed."]}, "run_times": {"this_property": ["Our DFT code, r²SCAN single point (16 atoms, 48 k-points): 7 s on 4 vCPUs (AMD EPYC).", "Our DFT code, HSE06 single point with band energies (16 atoms, 24 k-points, bands at 3 k-points): 47 s on 16 vCPUs (AMD EPYC).", "Our DFT code, r²SCAN single point with band energies (16 atoms, 90 k-points, bands at 4 k-points): 13 s on 4 vCPUs (AMD EPYC).", "Our DFT code, r²SCAN DFPT Γ-point phonons, permittivity and Born charges with their ground state (16 atoms, 48 k-points, further k-points of its own for the field's response): 28 s on 16 vCPUs (AMD EPYC).", "pydefect, finite-size charge corrections, 16 runs: 2 to 4 s each on 4 vCPUs (AMD EPYC), summing to 39 s.", "Its runs, timed or not, include those on the perfect crystal, and the semilocal search for the defect's structures."]}}